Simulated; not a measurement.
{"material": "amorphous Pb₄₀Bi₃₅Ga₂₅ oxide", "nominal_atomic_percent": {"Bi": 15.22, "Ga": 10.87, "O": 56.52, "Pb": 17.39}, "how_its_cells_were_made": "The learned potential PET-MAD-S 1.6 cooled 6 melts of about 100 atoms (starting temperature 3800 to 4300 K) at 84 to 96 K/ps, with its pressure corrected to DFT's, to 45% of their starting temperature, and then to 300 K in a few ps. VASP, in r²SCAN+rVV10 without spin, then relaxed each glass's atoms and volume at 0 K. Springs kept the hot anions from pairing. So fast a quench leaves more disorder than a real glass has, and the composition may really crystallise or unmix.", "cell": "Number 1 of 6. One cell's values scatter about the glass's.", "atoms_in_the_cell": {"Bi": 15, "Ga": 11, "O": 56, "Pb": 17}, "structure": {"method": "A learned potential's quench, last relaxed in r²SCAN+rVV10 by our DFT code.", "cubic_cell_side_angstrom": 12.17, "positions_angstrom": {"Bi": [[0.08, 0.55, 8.36], [6.54, 4.88, 5.93], [3.54, 5.74, 12.06], [9.73, 9.51, 9.14], [9.44, 7.69, 1.95], [11.36, 9.49, 5.09], [1.24, 6.45, 6.83], [9.12, 0.9, 11.6], [6.16, 0.73, 5.49], [12.11, 3.21, 5.09], [3.28, 11.31, 7.35], [9.57, 4.62, 0.56], [6.38, 3.41, 11.28], [3.27, 2.62, 6.56], [6.74, 11.73, 9.24]], "Ga": [[9.71, 6.98, 6.16], [0.63, 9.33, 8.66], [2.7, 8.86, 4.25], [10.01, 0.62, 5.57], [0.3, 10.45, 2.13], [0.99, 3.85, 8.77], [8.0, 9.98, 11.95], [3.57, 6.36, 3.92], [11.3, 1.5, 2.26], [11.41, 2.89, 10.87], [4.23, 5.43, 8.69]], "O": [[11.41, 10.65, 8.52], [1.93, 2.8, 4.58], [11.23, 3.77, 9.11], [7.95, 6.54, 6.3], [6.02, 0.63, 7.67], [9.75, 8.69, 7.03], [3.45, 7.0, 8.02], [3.53, 9.53, 5.75], [4.09, 8.05, 3.28], [3.05, 4.0, 8.82], [4.79, 6.09, 5.33], [8.86, 10.95, 10.63], [11.9, 8.35, 9.93], [2.03, 7.13, 4.63], [9.4, 6.67, 12.11], [10.61, 1.33, 9.94], [2.98, 1.18, 8.27], [9.57, 0.89, 2.38], [7.37, 7.54, 2.27], [2.21, 10.1, 9.12], [1.03, 2.87, 7.16], [4.85, 5.81, 10.39], [11.58, 4.51, 11.89], [10.6, 1.17, 7.22], [0.75, 8.41, 7.09], [0.88, 5.72, 8.91], [4.86, 3.86, 0.53], [5.76, 4.93, 7.83], [1.12, 2.64, 10.24], [0.44, 0.17, 2.19], [1.96, 2.72, 1.2], [5.66, 2.72, 5.42], [5.09, 6.78, 0.81], [7.39, 11.41, 0.76], [10.94, 9.98, 3.01], [11.53, 3.24, 2.84], [11.52, 1.21, 4.6], [8.43, 1.47, 5.26], [2.67, 7.73, 11.37], [0.73, 10.17, 0.41], [11.11, 6.02, 6.84], [7.75, 1.25, 9.92], [9.3, 3.28, 11.15], [6.77, 8.75, 11.48], [9.77, 10.98, 5.36], [3.75, 0.65, 5.7], [7.15, 2.09, 0.53], [8.17, 10.69, 8.04], [9.31, 9.5, 0.96], [6.61, 0.81, 3.1], [7.33, 5.04, 0.07], [11.48, 1.74, 0.31], [1.5, 10.0, 3.51], [1.29, 11.65, 6.65], [10.11, 7.85, 4.56], [3.56, 5.07, 2.66]], "Pb": [[0.75, 4.51, 1.59], [6.18, 5.35, 2.09], [7.38, 6.79, 10.69], [5.56, 8.77, 1.63], [3.83, 8.67, 9.84], [3.62, 2.87, 2.64], [5.7, 0.53, 1.17], [9.27, 2.59, 8.49], [4.96, 7.99, 6.58], [8.68, 11.03, 2.79], [1.3, 0.72, 0.17], [0.51, 8.07, 11.99], [3.32, 2.22, 10.15], [1.73, 0.16, 4.44], [8.02, 9.68, 6.06], [8.1, 2.41, 3.2], [10.87, 6.03, 9.2]]}}, "density": {"method": "The volume that VASP's r²SCAN+rVV10 gave after the learned potential's quench.", "known_error": "It was 4% from the measured density (root mean square) in 45 oxide glasses and dense films.", "g_per_cm3": 7.67}, "thermal_conductivity": {"method": "Calculated by the harmonic theory of Allen and Feldman, in r²SCAN+rVV10 without spin, by our plane-wave PAW DFT code. That relaxed the cell's atoms again at its volume, to 0.003 eV/Å, and found its force constants by perturbation theory, at 500 eV and Γ. They were interpolated to 4×4×4 wavevectors, with the long-ranged forces of the Born charges. A mode's diffusivity sums its couplings to the others by the heat flux, and we gave that sum's delta function a Gaussian's standard deviation of 0.74 meV, which is four spacings of the lower half of the modes. The modes have Bose–Einstein statistics, and the structure is frozen at every temperature. Anharmonicity, the long free paths of sound waves, any electrons' heat and a film's interfaces are left out.", "known_error": "It usually reads low, and it failed its check on films. For about 55 bulk oxide glasses at room temperature, it gave a median 0.8 of the measured value, and 0.65 to 1.1 for eight in ten. About a quarter of those were measured as diffusivities, which we multiplied by our own heat capacities. For 19 oxide and nitride films the median was 0.8 too, but that range was 0.5 to 1.6, and it predicted the changes between one laboratory's films no better than assuming none. In–Zn and In–Ga–Zn oxides read 0.45 to 0.75, and no oxide of Hf or Zr could be checked. Other temperatures are nearly unchecked, and the cold values can be much lower still, as Si₃N₄'s was at 100 K.", "cautions": ["Some of these results are doubtful; see the notes after them."], "at_300_k_w_per_m_k": 0.397, "along_x_y_and_z_at_300_k_w_per_m_k": [0.37, 0.412, 0.409], "by_temperature_w_per_m_k": {"100 K": 0.243, "150 K": 0.305, "200 K": 0.348, "250 K": 0.377, "300 K": 0.397, "400 K": 0.421, "500 K": 0.433, "600 K": 0.441}, "notes_on_the_results": {"cautions": ["In this cell, some interpolated modes away from Γ are imaginary, and are left out."]}}, "dielectric_response": {"method": "Perturbation theory in r²SCAN+rVV10 by our DFT code, on a shifted 2×2×2 mesh, with the ions' part from the harmonic modes at Γ. One soft mode can dominate that part in a cell.", "known_error": "These weren't themselves checked against measurements. In 356 oxide cells both constants were a median 2% above those of a method in VASP, whose static constant erred by about 25% against measured oxides. That one was 1.6 to 1.8 times too high for five of nine films with much La or Zr, and only 0.4 to 0.6 of the four highest measured constants, those of Nb₂O₅, SrTa₂O₆, LaLuO₃ and a bismuth borate.", "electronic_dielectric_constant": 4.81, "static_dielectric_constant": 30.0, "mean_born_charges_e": {"Bi": 3.8, "Ga": 2.99, "O": -2.43, "Pb": 2.72}}, "run_times": ["r²SCAN+rVV10 relaxation, perturbation theory with a field and Allen–Feldman sums in our DFT code (99 atoms): 983 s on 16 vCPUs (AMD EPYC)."]}